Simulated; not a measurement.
{"formula": "Sr2HgO2I2", "space_group": "C2/m", "property": "refractive index and optical absorption", "method": {"name": "r²SCAN+rVV10 by independent particles, moved to HSE06's gap, without excitons, local fields, phonons or spin–orbit coupling", "program": "dft", "known_error": "In our tests on 54 crystals with direct gaps over 1.2 eV, it missed the refractive index measured below the gap by 3% on average, while Abbe numbers were about a quarter too high, and absorption near the edge was often only half the measured."}, "notes": ["If p, d or f levels of Hg and I form a band edge, spin–orbit coupling mixes them, which can shrink the spread between polarisations.", "The onsets share the error of HSE06's gap. In our tests on 150 semiconductors to which it gave 1 to 4 eV, HSE06 missed the measured gap by 0.3 eV on average, and was up to about 1 eV too narrow in ionic ones.", "The remaining notes are on the crystal's structure and ground state.", "The gap in r²SCAN+rVV10 is typically 20 to 30% too narrow, by our tests.", "With spin–orbit coupling a gap in r²SCAN+rVV10 is usually too narrow, so it needn't be nearer the real one than the gap without."], "caution": "Some of these results are doubtful; see the notes after them.", "values": {"refractive_index_at_long_wavelengths": 2.07, "electronic_permittivity": 4.27, "refractive_index_at_589_nm": 2.13, "refractive_index_at_589_nm_by_polarisation": {"along b": 2.09, "at 59° from c": 2.11, "at 26° from a": 2.19}, "birefringence_at_long_wavelengths": 0.084, "birefringence_at_589_nm": 0.096, "abbe_number": 24, "onset_of_direct_absorption_at_1_per_μm_eV": 4.38, "onset_above_band_gap_eV": 0.54, "onset_of_direct_absorption_at_10_per_μm_eV": 4.86, "direct_absorption_at_589_nm_per_μm": 0, "efficiency_of_an_ideal_solar_cell_0.5_μm_thick_by_direct_absorption_percent": 0.0}, "structure": {"cell": {"a": 12.119, "b": 4.182, "c": 8.543, "beta": 123.5}, "sites": [["Sr", "4i", 0.1981, 0, 0.7845], ["Hg", "2a", 0, 0, 0], ["O", "4i", 0.1875, 0, 0.0653], ["I", "4i", 0.421, 0, 0.6359]], "relaxed_in": "r²SCAN+rVV10", "starting_structure": "a calculated one from the Alexandria database"}, "ground_state": {"method": "r²SCAN+rVV10", "program": "dft", "energy_above_hull_meV_per_atom": 0, "magnetic_order": "none"}, "notes_on_the_results": {"notes": ["Every transition is moved up by 0.67 eV, which makes the least direct gap 4.32 eV, as in HSE06. The band gap in HSE06 is 3.85 eV, and without phonons nothing is absorbed between the two.", "The transition across r²SCAN+rVV10's least direct gap, at Γ, is allowed: its Kane energy 2|p|²/m is 1.48 eV, as a mean over polarisations. Another strong transition lies only 0.13 eV higher, and isn't counted.", "Some polarisation reaches 1 per μm at 4.33 eV, and at 4.59 eV all of them do, a spread of 0.26 eV. The first polarisation lies along b and the last nearly perpendicular to the ab plane, 90° apart.", "Up to 11 eV, the mean ε₂, smoothed by 0.1 eV, has a peak of 11 at 7.2 eV.", "Spin–orbit coupling, which is left out, narrows the least direct gap by 0.27 eV, and may move the onsets by as much."]}, "run_times": {"this_property": ["HSE06 single point with band energies (7 atoms, 36 k-points, bands at 5 k-points): 10 s on 16 vCPUs (AMD EPYC).", "r²SCAN+rVV10 single point with independent-particle optics (7 atoms, 108 k-points, 87 bands, k·p interpolation between the k-points): 73 s on 4 vCPUs (Intel Xeon).", "r²SCAN+rVV10 single point with independent-particle optics (7 atoms, 108 k-points, 1 k-point for the optics, 27 empty bands): 41 s on 4 vCPUs (Intel Xeon).", "Together these used 10 vCPU-minutes."]}}